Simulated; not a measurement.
{"formula": "CoMnCr2Se6", "space_group": "R3", "property": "magnetic ground state among collinear orders", "method": {"name": "r²SCAN", "program": "dft", "known_error": "On metals of V to Ni other than oxides and halides in our tests, it told rightly whether a magnet has a net moment or is an antiferromagnet in 82 of 96, made strong magnets' net moments 14% too large on average, and gave moments to 13 of 22 that have no magnetic order. Its competing phases and elements may have used one too. Put on one zero, their energies agreed within 0.13 meV per atom in nine of ten, but about one magnetic run in fifty ended in another state."}, "notes": ["The moments are spins alone, and a site's is that within a sphere whose radius is about 0.4 of its atom's shortest bond.", "A label such as Cr1 counts that element's sites, in the structure's order.", "The polarisation is averaged over about 0.1 eV.", "Moments that are too large can reverse the polarisation's sign, as they do in iron.", "In our tests r²SCAN made most magnetic metals' net moments too large, a few by over half. A weak moment can be several times too large, and even a large one may not be real.", "Without a U, r²SCAN can turn an insulating sulfide or selenide with moments into a metal, as r²SCAN did GaV₄S₈ in our tests, though most such metals had no gap in HSE06 either."], "caution": "Some of these results are doubtful; see the notes after them.", "values": {"magnetic_order": "ferromagnetic", "kind_of_order_is_decided_in_this_method": true, "net_moment_μB_per_formula_unit": 10.0, "magnetisation_T": 0.6, "site_moments_μB": {"Co": 0.75, "Mn": 3.8, "Cr1": 2.95, "Cr2": 2.91, "Se1": -0.15, "Se2": -0.15}, "spin_polarisation_at_fermi_level_percent": 97, "list_of_orders": [{"order": "parallel spins", "energy_meV_per_magnetic_atom": 0}, {"order": "spins opposed in none of the Cr2–Mn pairs at 3.18 Å, none of the Co–Cr1 pairs at 3.18 Å, 1/3 of the Co–Cr2 pairs at 3.67 Å, 2/3 of the Cr2–Mn pairs at 4.38 Å, 1/3 of the Co–Mn pairs at 4.58 Å, 1/3 at 4.62 Å and 1/3 of the Cr1–Cr2 pairs at 4.62 Å (0.5 μB on Co)", "energy_meV_per_magnetic_atom": 54}, {"order": "spins opposed in all of the Cr2–Mn pairs at 3.18 Å, none of the Co–Cr1 pairs at 3.18 Å, all of the Co–Cr2 pairs at 3.67 Å, all of the Cr2–Mn pairs at 4.38 Å, none of the Co–Mn pairs at 4.58 Å, none at 4.62 Å and all of the Cr1–Cr2 pairs at 4.62 Å (0.6 μB on Co)", "energy_meV_per_magnetic_atom": 57}, {"order": "Co and Mn opposed to Cr (spins opposed in all of the Cr2–Mn pairs at 3.18 Å, all of the Co–Cr1 pairs at 3.18 Å, all of the Co–Cr2 pairs at 3.67 Å, all of the Cr2–Mn pairs at 4.38 Å, none of the Co–Mn pairs at 4.58 Å, none at 4.62 Å and none of the Cr1–Cr2 pairs at 4.62 Å) (0.3 μB on Co)", "energy_meV_per_magnetic_atom": 67}]}, "structure": {"cell": {"a": 6.323, "c": 16.8}, "sites": [["Co", "3a", 0, 0, 0], ["Mn", "3a", 0, 0, 0.4981], ["Cr", "3a", 0, 0, 0.1892], ["Cr", "3a", 0, 0, 0.6872], ["Se", "9b", 0.003, 0.697, 0.0904], ["Se", "9b", 0.0098, 0.3556, 0.2614]], "relaxed_in": "r²SCAN", "starting_structure": "a calculated one from the Alexandria database"}, "ground_state": {"method": "r²SCAN", "program": "dft", "energy_above_hull_meV_per_atom": 93}, "notes_on_the_results": {"notes": ["By their coarse meshes of k-points, the list's energies can be several meV off.", "This is the lowest state found from 38 collinear starts. The list's distances and energies, per Co or Mn or Cr atom, are from rougher runs with fewer k-points, on the structure relaxed from parallel spins. With the two compared states relaxed and with the full k-points, the best other state lies 51 meV per Co or Mn or Cr atom higher. The list leaves out further states, from +62 up.", "The Co and Mn ions lie on a symmetry axis and, by a rough count from the net moment, may have their d level partly filled, and no run started from a Jahn–Teller distortion that alternates from ion to ion. So r²SCAN could have missed a gap that needs such a distortion, or an order of the orbitals or charges.", "It isn't a half-metal: the minority spin has a gap of 0.95 eV, but the Fermi level lies 0.06 eV below it."]}}